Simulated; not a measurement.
{"formula": "Li7NbO6", "space_group": "R3", "property": "phonon spectrum", "method": {"name": "harmonic phonons by finite displacements in r²SCAN", "program": "The DFT code for the forces and phonopy 4.13 for the dynamical matrices, with our own scripts for the force constants, their interpolation and the sums", "known_error": "In our tests of r²SCAN on insulators without moments, the highest optical frequency at Γ, without any longitudinal shift, was typically 1.3% from the measured one (91 crystals) and the entropy at 298 K 1.2% (62), with nine in ten within about 6 and 4%, but one soft polar mode was 30% too low. Those tests had phonopy's usual interpolation, and not this one, which hasn't been tested against measurement. It's least sure for the softest sound waves, which it can make too stiff or too soft, and so for the displacements, above all in layers, chains or molecules."}, "notes": ["The force constants are from frozen waves at 4 distinct wavevectors, on a superlattice that is at least 11 Å across.", "The LO–TO splitting is from Born charges and ε∞ found by perturbation theory with r²SCAN.", "The optical frequencies at Γ are without the shift of the longitudinal modes.", "The sums over the modes are given whether or not the crystal survives to each temperature, and leave out anharmonicity and thermal expansion.", "An instability between the calculated wavevectors could be missed, as could a weak one to a uniform strain.", "The Debye temperature is that of a Debye spectrum with the same mean frequency, and can lie far from the usual one, which rests on the sound waves.", "Wavevectors q are in the reciprocal axes of the conventional cell.", "The remaining notes are on the crystal's structure and ground state.", "In a wide-gap oxide of Ti, V, Nb, Ta, Mo or W, the gap in r²SCAN is typically 0 to 15% below the measured edge of absorption, by our tests."], "values": {"has_imaginary_modes": false, "highest_frequency_cm-1": 798, "optical_frequencies_at_gamma_cm-1": [187, 187, 229, 229, 237, 266, 266, 287, 287, 304, 329, 340, 340, 356, 389, 391, 391, 425, 425, 433, 447, 452, 452, 483, 483, 485, 523, 523, 526, 540, 566, 566, 590, 604, 604, 624, 643, 643, 738], "highest_longitudinal_frequency_at_gamma_cm-1": 798, "frequencies_at_zone_boundary_cm-1": {"q = (1/2, 0, 1/2)": [97, 120, 164, 187, 207, 224, 237, 239, 263, 274, 282, 297, 315, 322, 326, 347, 360, 369, 370, 396, 400, 422, 426, 440, 448, 462, 476, 486, 496, 509, 522, 548, 557, 573, 586, 594, 606, 630, 656, 675, 722, 790], "q = (0, 1/2, 1)": [103, 142, 174, 187, 190, 210, 229, 245, 263, 273, 293, 306, 318, 326, 351, 358, 364, 376, 382, 392, 397, 416, 420, 442, 444, 458, 472, 487, 497, 509, 535, 538, 557, 575, 594, 604, 606, 625, 644, 691, 692, 795], "q = (0, 0, 3/2)": [131, 131, 163, 163, 181, 224, 251, 251, 257, 257, 306, 309, 309, 337, 350, 350, 371, 381, 381, 409, 418, 418, 439, 452, 452, 474, 480, 480, 498, 510, 510, 568, 573, 577, 577, 599, 599, 627, 635, 635, 713, 778]}, "dispersion_cm-1": {"(ζ, 0, 0)": {"ζ = 0": [0, 0, 0, 187, 200, 229, 237, 238, 266, 266, 287, 304, 309, 329, 340, 344, 356, 389, 391, 400, 425, 433, 444, 447, 452, 460, 483, 485, 487, 523, 526, 540, 555, 566, 590, 592, 604, 624, 638, 643, 738, 798], "ζ = 3/4*": [110, 122, 167, 173, 189, 216, 244, 250, 254, 279, 287, 301, 324, 334, 344, 352, 364, 378, 385, 396, 409, 420, 433, 435, 443, 469, 478, 482, 494, 515, 530, 553, 564, 570, 583, 597, 609, 622, 633, 660, 727, 780], "ζ = 3/2": [103, 142, 174, 187, 190, 210, 229, 245, 263, 273, 293, 306, 318, 326, 351, 358, 364, 376, 382, 392, 397, 416, 420, 442, 444, 458, 472, 487, 497, 509, 535, 538, 557, 575, 594, 604, 606, 625, 644, 691, 692, 795]}, "(ζ, ζ, 0)": {"ζ = 0": [0, 0, 0, 187, 200, 229, 237, 238, 266, 266, 287, 304, 309, 329, 340, 344, 356, 389, 391, 400, 425, 433, 444, 447, 452, 460, 483, 485, 487, 523, 526, 540, 555, 566, 590, 592, 604, 624, 638, 643, 738, 798], "ζ = 1/3*": [108, 149, 155, 180, 203, 215, 236, 245, 262, 275, 285, 303, 316, 322, 335, 351, 359, 370, 381, 399, 402, 422, 429, 440, 448, 458, 466, 484, 499, 505, 531, 534, 551, 579, 587, 602, 614, 631, 657, 673, 707, 791], "ζ = 1/2": [103, 142, 174, 187, 190, 210, 229, 245, 263, 273, 293, 306, 318, 326, 351, 358, 364, 376, 382, 392, 397, 416, 420, 442, 444, 458, 472, 487, 497, 509, 535, 538, 557, 575, 594, 604, 606, 625, 644, 691, 692, 795]}, "(0, 0, ζ)": {"ζ = 0": [0, 0, 0, 187, 187, 229, 229, 238, 266, 266, 287, 287, 326, 340, 340, 352, 389, 391, 391, 408, 425, 425, 444, 452, 452, 483, 483, 485, 502, 523, 523, 528, 566, 566, 586, 604, 604, 622, 643, 643, 716, 781], "ζ = 3/4*": [84, 84, 129, 176, 179, 221, 236, 249, 257, 260, 285, 315, 316, 341, 347, 360, 381, 391, 401, 403, 409, 427, 438, 443, 450, 466, 477, 489, 509, 513, 521, 546, 568, 577, 583, 592, 613, 624, 630, 645, 715, 779], "ζ = 3/2": [131, 131, 163, 163, 181, 224, 251, 251, 257, 257, 306, 309, 309, 337, 350, 350, 371, 381, 381, 409, 418, 418, 439, 452, 452, 474, 480, 480, 498, 510, 510, 568, 573, 577, 577, 599, 599, 627, 635, 635, 713, 778]}}, "density_of_states": {"bin_width_cm-1": 40, "percent_of_modes": [0, 0, 3, 3, 5, 5, 7, 7, 8, 8, 9, 8, 7, 6, 7, 6, 4, 1, 1, 2]}, "mean_frequency_cm-1": 415, "mean_frequency_by_element_cm-1": {"Li": 440, "Nb": 245, "O": 415}, "debye_temperature_of_the_mean_frequency_K": 797, "widest_gap_cm-1": 39, "branch_groups": [{"branches": 41, "range_cm-1": [0, 738], "kinetic_energy_percent": {"Li": 50, "O": 42}}, {"branches": 1, "range_cm-1": [777, 798], "kinetic_energy_percent": {"O": 68, "Li": 31}}], "zero_point_energy_meV_per_atom": 77.2, "vibrational_free_energy_meV_per_atom": {"50 K": 77, "100 K": 77, "200 K": 72, "298 K": 60, "600 K": -9, "1000 K": -154}, "vibrational_entropy_J_per_K_mol_atoms": {"50 K": 0.4, "100 K": 2.1, "200 K": 8.0, "298 K": 14.2, "600 K": 28.7, "1000 K": 40.7}, "isochoric_heat_capacity_J_per_K_mol_atoms": {"50 K": 1.0, "100 K": 4.7, "200 K": 13.0, "298 K": 17.8, "600 K": 22.7, "1000 K": 24.1}, "isochoric_specific_heat_at_298_K_J_per_g_K": 1.05, "mean_on_site_force_constant_N_per_m": {"Li": 88, "Nb": 493, "O": 188}, "rms_displacement_along_one_axis_at_298_K_Å": {"Li": 0.107, "Nb": 0.062, "O": 0.08}, "rms_displacement_along_one_axis_at_0_K_Å": {"Li": 0.081, "Nb": 0.033, "O": 0.056}, "rms_displacement_by_axis_at_298_K_Å": {"Li": {"c": 0.11, "perpendicular to c": 0.105}, "Nb": {"c": 0.059, "perpendicular to c": 0.064}, "O": {"c": 0.081, "perpendicular to c": 0.079}}}, "structure": {"cell": {"a": 5.516, "c": 14.576}, "sites": [["Li", "3a", 0, 0, 0], ["Li", "9b", 0.0065, 0.3886, 0.4619], ["Li", "9b", 0.0151, 0.7278, 0.5645], ["Nb", "3a", 0, 0, 0.3477], ["O", "9b", 0.0486, 0.6771, 0.095], ["O", "9b", 0.0549, 0.3531, 0.932]], "relaxed_in": "r²SCAN", "starting_structure": "a calculated one from the Materials Project"}, "ground_state": {"method": "r²SCAN", "program": "dft", "energy_above_hull_meV_per_atom": 39, "magnetic_order": "none"}, "notes_on_the_results": {"notes": ["For the interpolation, each force constant, apart from the dipoles' part, which is summed by Ewald's method, is shared among its pair's periodic images, with weights that fall as the seventh power of their distance, and the shares are then adjusted to meet Born and Huang's conditions of rotational invariance and zero stress. That leaves the modes at the superlattice's own wavevectors as they were calculated.", "The zone's boundary is listed only where a wave doubles the cell. The softest mode there has 50% of its kinetic energy on Nb, 30% on O and 20% on Li. Li moves furthest.", "The dispersion's lines are in the reciprocal axes of the conventional cell, and run from Γ up to the wave that doubles the primitive cell. A point with * is interpolated, which is least sure for the lowest branches, and can make a real mode imaginary, or an imaginary one real. At ζ = 0 the longitudinal modes have their shift for that direction."]}, "run_times": {"this_property": ["r²SCAN single point, 130 runs: from 8 s (14 atoms, 4×4×4 k-mesh) to 22 s (28 atoms, 32 k-points) on 4 vCPUs (AMD EPYC), summing to 32 min.", "r²SCAN DFPT permittivity and Born charges with their ground state (14 atoms, 4×4×4 k-mesh, further k-points of its own for the field's response): 9 s on 16 vCPUs (AMD EPYC).", "phonopy, phonon spectrum and thermal properties from given force constants (14 atoms): 8 s on 4 vCPUs (AMD EPYC).", "phonopy, phonon spectrum and thermal properties from given force constants (14 atoms): 70 s on 1 vCPU (Intel Xeon).", "phonopy, phonon density of states from given force constants (14 atoms): 32 s on 1 vCPU (Intel Xeon).", "phonopy, phonon dispersion from given force constants (14 atoms): 1 s on 1 vCPU (Intel Xeon).", "Together these used 2.2 vCPU-hours."]}}